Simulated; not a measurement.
{"formula": "NaTlF4", "space_group": "P3_121", "property": "dielectric response", "method": {"name": "r²SCAN perturbation theory, at 0 K", "program": "dft", "known_error": "In our tests against measurements, in r²SCAN, electronic permittivities of main-group and closed-shell compounds were typically 4% too high (65 crystals), and static ones under 20 were 4% off (85, mostly measured at room temperature)."}, "notes": ["The indices and the reflectance, at normal incidence, hold well below the gap and above the vibrations, and the polarisability is by Clausius and Mossotti's relation. A single permittivity is a mean over directions, and the single index and the reflectance follow from the mean electronic permittivity. The principal indices are listed lowest first, and the birefringence is their spread.", "Tensors have x along a and y in the plane of a and b, and a Born tensor is that of the atom at its site's listed position, with a row for each direction of the field. An element's sites are numbered in the structure's order.", "The listed frequencies are harmonic, at Γ and transverse, with each degenerate set given once. Stability away from Γ wasn't calculated.", "The static permittivity is for a cell that keeps its shape, so it leaves out any part from a piezoelectric strain.", "The values leave out spin–orbit coupling.", "The remaining notes are on the crystal's structure and ground state.", "The gap of a halide in r²SCAN is typically 25 to 35% too narrow, by our tests."], "structure": {"cell": {"a": 7.622, "c": 9.476}, "sites": [["Na", "6c", 0.1703, 0.5023, 0.3227], ["Tl", "3a", 0.1733, 0, "1/3"], ["Tl", "3a", 0.66, 0, "1/3"], ["F", "6c", 0.0051, 0.155, 0.4148], ["F", "6c", 0.0208, 0.6902, 0.4207], ["F", "6c", 0.1466, 0.4822, 0.5732], ["F", "6c", 0.1845, 0.4881, 0.072]], "relaxed_in": "r²SCAN", "starting_structure": "a calculated one from the Materials Cloud three-dimensional crystals database, as copied in the data set Massive Atomic Diversity"}, "values": {"static_permittivity": 8.77, "electronic_permittivity": 2.62, "ionic_permittivity": 6.16, "refractive_index": 1.62, "principal_refractive_indices": [1.612, 1.62, 1.62], "birefringence": 0.008, "reflectance_below_the_gap": 0.056, "electronic_polarisability_Å3_per_formula_unit": 6.64, "static_permittivity_tensor": [[8.07, 0, 0], [0, 8.07, 0], [0, 0, 10.2]], "electronic_permittivity_tensor": [[2.63, 0, 0], [0, 2.63, 0], [0, 0, 2.6]], "born_charges_e": [{"site": "Na", "mean": 1.14, "tensor": [[1.03, -0.01, -0.13], [0.06, 1.29, 0.1], [-0.11, 0.03, 1.09]]}, {"site": "Tl1", "mean": 3.5, "tensor": [[3.81, 0, 0], [0, 3.01, -0.2], [0, -0.43, 3.68]]}, {"site": "Tl2", "mean": 3.31, "tensor": [[3.82, 0, 0], [0, 2.78, 0.22], [0, 0.06, 3.32]]}, {"site": "F1", "mean": -1.21, "tensor": [[-1.43, 0.06, 0.11], [0.07, -0.82, -0.22], [0.11, -0.24, -1.39]]}, {"site": "F2", "mean": -1.16, "tensor": [[-0.75, 0.04, 0.06], [0.04, -1.29, 0.38], [-0.02, 0.38, -1.43]]}, {"site": "F3", "mean": -1.16, "tensor": [[-1.03, 0.35, 0.12], [0.35, -1.54, 0.09], [0.07, 0.09, -0.91]]}, {"site": "F4", "mean": -1.02, "tensor": [[-1.18, 0.2, 0.14], [0.19, -1.0, -0.05], [0.12, -0.1, -0.87]]}], "infrared_active_frequencies_cm-1": [57, 60, 66, 68, 77, 84, 85, 93, 99, 112, 113, 121, 127, 132, 143, 159, 164, 169, 175, 176, 176, 185, 190, 193, 197, 199, 205, 205, 222, 227, 230, 246, 255, 256, 258, 274, 280, 280, 300, 307, 312, 320, 325, 340, 356, 365, 369, 387, 398, 432, 436, 441, 451], "permittivity_that_each_adds": [0.16, 0.0, 0.2, 0.01, 0.06, 0.0, 0.02, 0.09, 0.03, 0.18, 0.02, 0.15, 0.0, 0.32, 0.04, 0.0, 0.02, 0.39, 0.02, 0.26, 0.37, 0.4, 0.12, 1.03, 0.23, 0.39, 0.5, 0.08, 0.01, 0.05, 0.1, 0.07, 0.03, 0.11, 0.0, 0.01, 0.01, 0.01, 0.08, 0.08, 0.05, 0.09, 0.06, 0.04, 0.03, 0.06, 0.09, 0.01, 0.01, 0.01, 0.01, 0.04, 0.02], "other_optical_frequencies_cm-1": [64, 117, 125, 136, 153, 160, 182, 198, 216, 245, 282, 305, 321, 340, 378, 413, 455], "highest_polar_longitudinal_frequency_cm-1": 467}, "ground_state": {"method": "r²SCAN", "program": "dft", "energy_above_hull_meV_per_atom": 0, "magnetic_order": "none"}, "notes_on_the_results": {"notes": ["Of the 6.16 that the ions add to the mean permittivity, 1.03 comes from the vibration at 193 cm⁻¹ (kinetic energy 62% Na and 33% F) and 0.50 from that at 205 cm⁻¹ (53% Na and 40% F). The lowest vibration that adds 0.1 or more is at 57 cm⁻¹ (60% Tl and 37% F), and adds 0.16. The polar vibrations' mean frequency, weighted by what each adds and taken over inverse squares, is 146 cm⁻¹.", "The lowest optical vibration's kinetic energy is 60% Tl and 37% F, and the highest one's 100% F."]}, "run_times": {"this_property": ["r²SCAN DFPT Γ-point phonons, permittivity and Born charges with their ground state (36 atoms, 18 k-points, further k-points of its own for the field's response): 3.8 min on 16 vCPUs (Intel Xeon)."]}}